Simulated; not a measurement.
{"formula": "BaPd2InSb", "space_group": "P4/nmm", "property": "orbital make-up of the electronic states", "method": {"name": "r²SCAN+rVV10, with Löwdin's projections of the states", "program": "our DFT code", "known_error": "In our tests on 61 crystals, our DFT code and VASP agreed within 0.05 eV on a centre and 1 point on a share nine times in ten, but another choice of orbitals often changes a share by 10 to 60% of itself, and typically moves a centre by 0.1 eV, or by 0.3 for an early metal's d and 0.7 for a metal's p."}, "notes": ["Our DFT code projects the states on free atoms' orbitals, made orthogonal by Löwdin's method, and our own script averages over energy, so counts and shares are approximate.", "A shell's centre is the mean energy of the middle 80% of its filled states, over all its element's atoms, and its marks are the means around their 10% and 90% points. Its count includes its share of the bonds, so a formally empty shell has one too.", "Energies are from the Fermi level, and states are counted down to −12 eV, or −17 for Ba 5p, In 5s, In 5p, Sb 5s and Sb 5p. A shell may have gaps between its marks, so its centre is a mean and needn't be a level. Weight in a distant band can pull a mark far out, and the centre too.", "Densities of states are of both spins, and are converged to about 5%, except beside narrow peaks and in dips. Those at the Fermi level are averaged over about 0.1 eV, so beside a steep edge they take in its tail.", "The rest of the states lies in shells that aren't named, such as most elements' outer s, or in no orbital, as between the atoms. Most metals' empty p shells aren't projected on, so their neighbours' counts and shares take in part of that weight.", "The empty d shell of Ba is projected on for the shares, and not for the counts.", "The d shell of Ba is wide enough to take in part of the neighbours' states, so its weight at the Fermi level can be too high.", "These states are calculated without spin–orbit coupling, which would split Ba 5p, In 5p and Sb 5p."], "structure": {"origin_choice": 2, "cell": {"a": 4.849, "c": 10.352}, "sites": [["Ba", "2c", 0.25, 0.25, 0.2449], ["Pd", "2a", 0.75, 0.25, 0], ["Pd", "2c", 0.25, 0.25, 0.6193], ["In", "2c", 0.25, 0.25, 0.883], ["Sb", "2b", 0.75, 0.25, 0.5]], "relaxed_in": "r²SCAN+rVV10", "starting_structure": "a calculated one from the Open Quantum Materials Database"}, "values": {"filled_shells": {"Ba 5p": {"electrons_per_atom": 6.0, "centre_eV": -13.53, "lower_mark_eV": -13.7, "upper_mark_eV": -12.7}, "Pd 4d": {"electrons_per_atom": 9.4, "centre_eV": -3.03, "lower_mark_eV": -4.4, "upper_mark_eV": -1.9}, "In 5s": {"electrons_per_atom": 1.4, "centre_eV": -5.51, "lower_mark_eV": -6.8, "upper_mark_eV": -1.3}, "In 5p": {"electrons_per_atom": 2.2, "centre_eV": -2.22, "lower_mark_eV": -5.4, "upper_mark_eV": -0.3}, "Sb 5s": {"electrons_per_atom": 1.7, "centre_eV": -9.41, "lower_mark_eV": -11.1, "upper_mark_eV": -3.3}, "Sb 5p": {"electrons_per_atom": 3.6, "centre_eV": -3.16, "lower_mark_eV": -6.1, "upper_mark_eV": -0.6}}, "states_at_the_fermi_level_per_eV_per_atom": 0.35, "mean_states_per_eV_per_atom_in_ranges_from_the_fermi_level": {"−1.5 to 0 eV": 0.49, "−0.3 to 0 eV": 0.36, "0 to 0.3 eV": 0.37, "0 to 1.5 eV": 0.43}, "shares_at_the_fermi_level_percent": {"In 5p": 27, "Sb 5p": 23, "Pd 4d": 20, "Ba 5d": 17, "In 5s": 3, "Sb 5s": 2, "the rest": 8}, "states_at_the_fermi_level_per_eV_per_atom_of_its_element": {"Ba 5d": 0.29, "Pd 4d": 0.17, "In 5s": 0.044, "In 5p": 0.47, "Sb 5s": 0.039, "Sb 5p": 0.4}}, "ground_state": {"method": "r²SCAN+rVV10", "program": "our DFT code", "energy_above_hull_meV_per_atom": 115, "magnetic_order": "none"}, "notes_on_the_results": {"notes": ["Within 1.5 eV of the Fermi level the density of states, per eV and atom and averaged over about 0.1 eV, is highest (0.77) at −0.85 eV. It stays above half of that from −1.13 to −0.23 eV. Within 1.5 eV of the Fermi level it is lowest (0.34) at −0.10 eV."]}, "run_times": {"this_property": ["Our DFT code, r²SCAN+rVV10 single point with density of states, 2 runs (10 atoms, 256 k-points, 1,372-point k-mesh for the density of states): 42 to 43 s each on 16 vCPUs (Intel Xeon).", "Of these, the runs added for the analysis of the shells (methods run: r²SCAN+rVV10) used 11 vCPU-minutes.", "Of these, the runs added for the analysis of the Fermi level (methods run: r²SCAN+rVV10) used 11 vCPU-minutes.", "A calculation may also rest on runs that weren't added for it."]}}